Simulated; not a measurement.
{"formula": "InSn3I8", "space_group": "R-3m", "property": "band gap", "method": {"name": "HSE06, without phonons or spin–orbit coupling", "program": "dft", "known_error": "We have no test on such magnets, and in our tests on 44 magnetic insulators of 3d metals HSE06 missed the measured gap by 0.7 eV on average."}, "notes": ["Whether the gap is direct is judged in the zone of the magnetic cell, which is twice as large as the crystal's primitive cell and folds its bands.", "Spin–orbit coupling, which is left out, may narrow or close this gap.", "In our tests on 207 iodides, it took 0.2 eV off the gap in the median, and up to 0.5.", "HSE06 with spin–orbit coupling isn't set up here for magnets.", "The remaining notes are on the crystal's structure and ground state.", "Without a U, r²SCAN+rVV10 can turn an insulating oxide or halide with moments into a metal.", "r²SCAN+rVV10 can give a metal moments that are too large, or that the real one lacks, and can choose the wrong order."], "structure": {"cell": {"a": 8.89, "c": 21.111}, "sites": [["In", "3a", 0, 0, 0], ["Sn", "9e", 0.5, 0, 0], ["I", "6c", 0, 0, 0.2449], ["I", "18h", 0.1644, 0.8356, 0.088]], "relaxed_in": "r²SCAN+rVV10", "starting_structure": "a calculated one from the Alexandria database"}, "values": {"band_gap_eV": 0.34, "gap_type": "indirect", "least_direct_gap_eV": 0.7, "band_gap_with_spin_orbit_eV": null, "sizes_of_the_largest_moments_within_atomic_spheres_μB": {"In": 0.31}}, "ground_state": {"method": "r²SCAN+rVV10", "program": "dft", "energy_above_hull_meV_per_atom": 34, "band_gap_eV": 0.0, "band_gap_with_spin_orbit_eV": 0.0, "magnetic_order": "antiferromagnetic"}, "notes_on_the_results": {"notes": ["The remaining notes are on the crystal's structure and ground state.", "The crystal's relaxation began in space group C2/m with 12 atoms in the primitive cell, and ended within 0.03 Å of the higher symmetry of space group R-3m.", "The ground state's Fermi level lies about 0.3 eV below a gap of about 1.2 eV, with 2 holes between them for every 24 atoms."]}, "run_times": {"this_property": ["HSE06 single point with band energies, 2 runs (24 atoms, 9 k-points, spin-polarised): 3.1 min (bands at 5 k-points) and 3.4 min (bands at 6 k-points) on 32 vCPUs (Intel Xeon)."]}}